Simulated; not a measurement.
{"material": "amorphous Zr₀.₈Dy₀.₂O₁.₉ on InGaAs₂", "family": "amorphous insulators on silicon, germanium and other cubic channels", "design": {"channel": "InGaAs2", "host": "Zr", "guest": "Dy", "share": 0.2, "nitrogen": 0}, "what": "one cell of amorphous Zr₀.₈Dy₀.₂O₁.₉", "formula": "Dy6Zr24O57", "method": "Quenched from the melt with the learned potential PET-MAD, which also gave the vibrations, and relaxed with its cell in r²SCAN (our DFT code). The gap with vibrations is from one snapshot, so its difference from the gap at rest is noisy. A gap is at Γ. It passes over one filled level for every 20 anions, and up to as many empty ones that are spread over fewer than ten atoms. The optical permittivity is from r²SCAN in VASP.", "check_against_measurements": {"summary": "This method failed its check, against internal photoemission from one group on 12 channels and photoemission from seven groups on silicon. Between channels, a change in the insulator's conduction edge over the channel's valence edge was 0.68 eV off (root mean square), where 0.5 was allowed and predicting no change gives 0.70. A change of insulator was 0.69 eV off for electrons, against 0.64, and 0.87 for holes, against 0.92. Without silica, both were about twice as far off as predicting no change. Against internal photoemission, the conduction edges of insulators other than silica lay 0.5 eV too low on silicon, on average, and 0.5 eV too high on germanium. Barriers for holes were 0.7 eV too high on average, and Al₂O₃'s and HfO₂'s on silicon 0.9 to 2.3 eV too high. Nine of the alloy channels weren't compared, SiGe among them. The channel's gap, which the barrier for electrons subtracts, is unchecked, as are the density, the permittivity and the bonds.", "properties": {}}, "known_limit": "Where our DFT code holds a lanthanide's 4f shell in the core, it uses pslibrary's PAW files with an added f projector. That projector was set by agreement with VASP, so a repeat in VASP isn't wholly independent.", "caveats": ["The learned potential treated Dy as Y. DFT has Dy with its 4f shell in the core, so the edges leave out any 4f levels.", "By our own rule, a cell is partly crystallised if its cations' strongest Bragg peak is over half a perfect crystal's. Glassy ones have 0.15 to 0.4 of it, and some lie between.", "The hybrid's gaps of these glasses can miss those of real films by about 2 eV either way. Silica's is 9.9 eV against a measured 8.9 (Afanas'ev and Stesmans, 2000)."], "quench_ps": 13.8, "partly_crystallised": true, "density_g_cm3": 5.95, "optical_permittivity_zz": 4.443, "gap_ev": {"r2scan": 4.182, "hse06": 5.248, "dielectric_dependent_pbe0": 5.778, "dielectric_dependent_pbe0_with_vibrations": 5.542}, "cations": {"Dy": {"anions_around": 7.167, "median_bond_angstrom": 2.311}, "Zr": {"anions_around": 6.542, "median_bond_angstrom": 2.138}}, "largest_force_left_ev_angstrom": 0.034, "structure_from_learned_potential": {"lattice_angstrom": [[10.433, 0.0, 0.0], [0.0, 10.433, 0.0], [0.0, 0.0, 10.433]], "sites_fractional": [["O", 0.3319, 0.1186, 0.6866], ["Dy", 0.47, 0.2095, 0.5588], ["O", 0.9913, 0.3745, 0.0106], ["O", 0.9556, 0.7461, 0.6029], ["Zr", 0.6875, 0.1602, 0.9068], ["O", 0.1513, 0.791, 0.7494], ["O", 0.0666, 0.7708, 0.3493], ["O", 0.7888, 0.9037, 0.2072], ["Zr", 0.9065, 0.965, 0.0554], ["O", 0.112, 0.5552, 0.2176], ["Zr", 0.274, 0.9521, 0.7606], ["Zr", 0.3943, 0.9278, 0.371], ["O", 0.2943, 0.8962, 0.5747], ["O", 0.3684, 0.6619, 0.1553], ["Zr", 0.1897, 0.7322, 0.1844], ["Zr", 0.6883, 0.717, 0.2172], ["O", 0.5815, 0.2731, 0.2659], ["Dy", 0.1524, 0.1364, 0.5602], ["O", 0.6668, 0.2204, 0.4948], ["O", 0.8485, 0.2243, 0.3462], ["O", 0.7181, 0.6473, 0.6043], ["O", 0.7185, 0.859, 0.7124], ["Dy", 0.1952, 0.0993, 0.1954], ["O", 0.7864, 0.6533, 0.0598], ["O", 0.4122, 0.457, 0.0213], ["Zr", 0.9272, 0.2531, 0.1798], ["Zr", 0.4142, 0.6356, 0.963], ["O", 0.8394, 0.0879, 0.7826], ["O", 0.3002, 0.9178, 0.1685], ["O", 0.9494, 0.4796, 0.4609], ["O", 0.2848, 0.0911, 0.3899], ["Zr", 0.1365, 0.4488, 0.383], ["Zr", 0.1546, 0.7681, 0.5316], ["O", 0.1809, 0.3259, 0.8408], ["Zr", 0.0173, 0.2257, 0.8493], ["O", 0.0495, 0.8109, 0.0632], ["O", 0.0388, 0.9589, 0.5224], ["Zr", 0.0457, 0.6999, 0.8805], ["O", 0.2285, 0.3326, 0.5406], ["O", 0.7437, 0.424, 0.6249], ["O", 0.8193, 0.4161, 0.1805], ["O", 0.7985, 0.1393, 0.0815], ["O", 0.9854, 0.2453, 0.6439], ["Zr", 0.4328, 0.5963, 0.3694], ["O", 0.0596, 0.541, 0.746], ["O", 0.8581, 0.609, 0.8413], ["O", 0.7954, 0.9691, 0.5019], ["O", 0.5668, 0.7638, 0.0505], ["Zr", 0.8094, 0.4603, 0.989], ["O", 0.9114, 0.8546, 0.8749], ["Zr", 0.6535, 0.8141, 0.5229], ["Zr", 0.5598, 0.5443, 0.6594], ["O", 0.3073, 0.2411, 0.1033], ["O", 0.6042, 0.5529, 0.2817], ["O", 0.3795, 0.8672, 0.9016], ["O", 0.546, 0.7902, 0.3373], ["O", 0.3199, 0.4567, 0.312], ["O", 0.51, 0.1302, 0.9872], ["Dy", 0.6799, 0.0899, 0.3283], ["Zr", 0.7169, 0.7631, 0.8892], ["O", 0.5358, 0.9957, 0.4879], ["O", 0.9958, 0.0237, 0.2375], ["Zr", 0.7862, 0.2376, 0.6435], ["Zr", 0.487, 0.9458, 0.0525], ["Dy", 0.1991, 0.4203, 0.0715], ["Zr", 0.9232, 0.8915, 0.3669], ["O", 0.2045, 0.6246, 0.9721], ["Zr", 0.9099, 0.9311, 0.6834], ["O", 0.1039, 0.2926, 0.2601], ["O", 0.5006, 0.434, 0.5125], ["O", 0.5871, 0.6236, 0.8491], ["Zr", 0.2224, 0.4516, 0.6962], ["O", 0.4891, 0.6891, 0.5532], ["Zr", 0.8955, 0.5601, 0.6272], ["O", 0.1976, 0.5796, 0.5314], ["O", 0.2962, 0.7516, 0.3726], ["O", 0.7869, 0.7414, 0.3856], ["O", 0.038, 0.1161, 0.0182], ["Dy", 0.7213, 0.3994, 0.377], ["Zr", 0.4908, 0.2962, 0.1027], ["O", 0.6079, 0.206, 0.7346], ["O", 0.8335, 0.313, 0.8416], ["O", 0.512, 0.0172, 0.2272], ["O", 0.3789, 0.5359, 0.7617], ["O", 0.6894, 0.9524, 0.9644], ["O", 0.6482, 0.3463, 0.9893], ["O", 0.0966, 0.0442, 0.7622]]}, "structure_after_r2scan": {"lattice_angstrom": [[10.699, -0.078, 0.07], [-0.078, 10.5, -0.265], [0.07, -0.265, 10.134]], "sites_fractional": [["O", 0.3286, 0.116, 0.7049], ["Dy", 0.4824, 0.1914, 0.5812], ["O", 0.9879, 0.3826, 0.0122], ["O", 0.948, 0.7483, 0.5942], ["Zr", 0.6903, 0.1604, 0.9137], ["O", 0.1339, 0.8002, 0.7501], ["O", 0.0573, 0.7705, 0.3436], ["O", 0.7944, 0.9049, 0.2019], ["Zr", 0.916, 0.9722, 0.0611], ["O", 0.1317, 0.5561, 0.2201], ["Zr", 0.2688, 0.9497, 0.7694], ["Zr", 0.3935, 0.931, 0.3727], ["O", 0.2834, 0.8955, 0.5779], ["O", 0.3663, 0.6636, 0.1559], ["Zr", 0.1854, 0.736, 0.1786], ["Zr", 0.6777, 0.7159, 0.2197], ["O", 0.5846, 0.2708, 0.2558], ["Dy", 0.1628, 0.1321, 0.571], ["O", 0.6596, 0.2025, 0.4825], ["O", 0.8514, 0.2418, 0.3592], ["O", 0.7093, 0.6171, 0.5723], ["O", 0.7193, 0.8377, 0.7125], ["Dy", 0.1954, 0.1022, 0.1965], ["O", 0.7791, 0.6515, 0.0591], ["O", 0.4055, 0.4584, 0.0054], ["Zr", 0.9274, 0.2699, 0.1874], ["Zr", 0.4133, 0.6391, 0.9585], ["O", 0.8465, 0.0798, 0.8005], ["O", 0.3007, 0.9216, 0.1638], ["O", 0.99, 0.4985, 0.464], ["O", 0.2902, 0.0932, 0.3937], ["Zr", 0.1551, 0.4442, 0.3817], ["Zr", 0.1477, 0.762, 0.5273], ["O", 0.1718, 0.3359, 0.8343], ["Zr", 0.0097, 0.2275, 0.8502], ["O", 0.0528, 0.8204, 0.0631], ["O", 0.0471, 0.9551, 0.5268], ["Zr", 0.0402, 0.6994, 0.882], ["O", 0.2183, 0.3336, 0.539], ["O", 0.7814, 0.3958, 0.6], ["O", 0.8144, 0.4236, 0.1877], ["O", 0.7985, 0.1415, 0.0981], ["O", 0.9869, 0.2231, 0.6431], ["Zr", 0.4156, 0.6112, 0.3512], ["O", 0.0658, 0.5549, 0.7273], ["O", 0.8614, 0.6018, 0.8355], ["O", 0.8091, 0.9885, 0.5243], ["O", 0.5647, 0.7666, 0.0512], ["Zr", 0.8055, 0.4586, 0.9906], ["O", 0.9042, 0.8488, 0.8841], ["Zr", 0.6449, 0.8168, 0.5302], ["Zr", 0.5461, 0.5538, 0.657], ["O", 0.3044, 0.2373, 0.0916], ["O", 0.5934, 0.5545, 0.2837], ["O", 0.3795, 0.8588, 0.8976], ["O", 0.5334, 0.7886, 0.3312], ["O", 0.3408, 0.4431, 0.2897], ["O", 0.5126, 0.1357, 0.9944], ["Dy", 0.6908, 0.0967, 0.298], ["Zr", 0.7148, 0.7638, 0.8969], ["O", 0.5311, 0.9782, 0.5082], ["O", 0.9992, 0.0259, 0.2485], ["Zr", 0.7944, 0.2105, 0.6239], ["Zr", 0.4865, 0.9511, 0.0471], ["Dy", 0.1997, 0.4169, 0.0601], ["Zr", 0.9225, 0.8958, 0.3737], ["O", 0.1983, 0.6299, 0.9728], ["Zr", 0.9237, 0.9305, 0.6913], ["O", 0.1072, 0.2953, 0.2523], ["O", 0.5061, 0.4022, 0.5474], ["O", 0.5907, 0.6174, 0.8488], ["Zr", 0.2214, 0.4606, 0.6943], ["O", 0.4858, 0.6921, 0.5489], ["Zr", 0.8896, 0.5586, 0.6208], ["O", 0.2372, 0.5852, 0.5154], ["O", 0.2847, 0.7653, 0.3655], ["O", 0.7745, 0.7619, 0.3874], ["O", 0.0336, 0.1289, 0.0278], ["Dy", 0.6984, 0.3978, 0.3876], ["Zr", 0.4793, 0.3109, 0.1057], ["O", 0.6247, 0.1834, 0.7322], ["O", 0.8312, 0.3063, 0.8425], ["O", 0.5151, 0.0113, 0.2332], ["O", 0.3702, 0.5584, 0.7629], ["O", 0.6742, 0.9562, 0.9595], ["O", 0.6451, 0.3494, 0.9938], ["O", 0.0956, 0.0443, 0.7744]]}, "run_times": ["r²SCAN and HSE06 on the channel's crystal in our DFT code (8 atoms): 279 s on 16 vCPUs (AMD EPYC).", "melt, quench and vibrations of the glass with PET-MAD, 6 runs (87 atoms): 857 to 2,019 s each on 4 vCPUs (AMD EPYC, Intel Xeon).", "r²SCAN relaxation of the glass in our DFT code, 6 runs (87 atoms): 115 to 360 s each on 16 vCPUs (AMD EPYC, Intel Xeon).", "levels of the glass in our DFT code, once with HSE06 and twice with dielectric-dependent PBE0, 6 runs (87 atoms): 137 to 393 s each on 16 vCPUs (AMD EPYC, Intel Xeon).", "melt and quench of the insulator on the channel with PET-MAD, 10 runs (245 atoms): 745 to 2,674 s each on 16 vCPUs (AMD EPYC, Intel Xeon).", "r²SCAN relaxation of the stack in our DFT code, 10 runs (245 atoms): 249 to 800 s each on 16 vCPUs (AMD EPYC, Intel Xeon)."]}